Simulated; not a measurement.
{"material": "amorphous Sc₀.₈B₀.₂O₁.₅ on 4H-SiC", "family": "amorphous insulators on GaN and silicon carbide", "design": {"channel": "4H-SiC", "host": "Sc", "guest": "B", "share": 0.2, "nitrogen": 0}, "what": "one cell of amorphous Sc₀.₈B₀.₂O₁.₅", "formula": "Sc35B9O66", "method": "Quenched from the melt with the learned potential PET-MAD, which also gave the vibrations, and relaxed with its cell in r²SCAN (our DFT code). The gap with vibrations is from one snapshot, so its difference from the gap at rest is noisy. A gap is at Γ. It passes over one filled level for every 20 anions, and up to as many empty ones that are spread over fewer than ten atoms. Our DFT code is version 0.2.0, and VASP is version 6.6.1, in our patched build r10. PET-MAD gives forces in two ways, as the gradient of its energy and by a quicker direct prediction, which needn't agree with it. This cell was quenched with the gradient, and the glasses in the method's own check against measurements with the direct forces. The optical permittivity is from r²SCAN in VASP.", "check_against_measurements": {"summary": "Barriers for holes were compared with 18 photoemission values from three groups, mostly of simple oxides on GaN. A change of insulator within one group's values was 0.63 eV off, against 1.03 eV for predicting no change, but among the metal oxides alone it was hardly better than predicting no change. Barriers for electrons failed the same check (1.6 eV off, no better than no change), and oxynitrides, the interface's own dipole and the other properties are unchecked.", "properties": {"barrier for holes": {"bar": "missed, with an error in a change of 0.63 eV, where 0.5 was allowed and predicting no change gives 1.03", "least_change_taken_as_resolved": "0.65 eV"}}, "failed": {"barrier for electrons": "an error in a change of 1.63 eV, against a bar of 0.50 and 1.60 for predicting no change"}}, "known_limit": "Against 12 measured cases on GaN and SiC, ten of this method's conduction edges were within about 0.8 eV, as often high as low. MgO's was about 3 eV too low, and that of an oxide of Al and Ti 1.5 eV too high. So a change in the barrier for electrons between insulators was no better than predicting none.", "caveats": ["By our own rule, a cell is partly crystallised if its cations' strongest Bragg peak is over half a perfect crystal's. Glassy ones have 0.15 to 0.4 of it, and some lie between.", "The hybrid's gaps of these glasses can miss those of real films by about 2 eV either way. Silica's is 9.9 eV against a measured 8.9 (Afanas'ev and Stesmans, 2000), and MgO's barriers on GaN are 2.3 eV for holes and 0.1 for electrons, against a measured 1.2 and 2.8 (Supardan and colleagues, 2019)."], "quench_ps": 13.8, "partly_crystallised": false, "density_g_cm3": 3.3, "optical_permittivity_zz": 3.73, "gap_ev": {"r2scan": 4.387, "hse06": 5.566, "dielectric_dependent_pbe0": 6.499, "dielectric_dependent_pbe0_with_vibrations": 6.381}, "cations": {"B": {"anions_around": 3.0, "median_bond_angstrom": 1.372}, "Sc": {"anions_around": 5.971, "median_bond_angstrom": 2.118}}, "largest_force_left_ev_angstrom": 0.041, "structure_from_learned_potential": {"lattice_angstrom": [[11.138, 0.0, 0.0], [0.0, 11.138, 0.0], [0.0, 0.0, 11.138]], "sites_fractional": [["O", 0.9498, 0.9185, 0.4869], ["O", 0.2275, 0.553, 0.6865], ["O", 0.1105, 0.8509, 0.7482], ["Sc", 0.6084, 0.9397, 0.9876], ["O", 0.6062, 0.6093, 0.8642], ["B", 0.6108, 0.9998, 0.2901], ["O", 0.8966, 0.5011, 0.4694], ["O", 0.0919, 0.1305, 0.0619], ["O", 0.8093, 0.7425, 0.5473], ["Sc", 0.5179, 0.6825, 0.5055], ["O", 0.7382, 0.0617, 0.9458], ["B", 0.2277, 0.5535, 0.8092], ["O", 0.6516, 0.4114, 0.0102], ["O", 0.5267, 0.7624, 0.0417], ["Sc", 0.534, 0.267, 0.349], ["O", 0.7469, 0.8109, 0.9728], ["B", 0.0586, 0.1659, 0.7659], ["Sc", 0.4074, 0.8231, 0.1646], ["Sc", 0.5873, 0.5894, 0.0501], ["Sc", 0.9587, 0.3321, 0.3643], ["Sc", 0.745, 0.0781, 0.7662], ["O", 0.1676, 0.1627, 0.8178], ["O", 0.8608, 0.3946, 0.8925], ["Sc", 0.0342, 0.5793, 0.1928], ["O", 0.0382, 0.2103, 0.6511], ["O", 0.3637, 0.0664, 0.5942], ["O", 0.7716, 0.4778, 0.689], ["O", 0.6251, 0.2435, 0.52], ["O", 0.9334, 0.1421, 0.3557], ["O", 0.091, 0.2707, 0.226], ["O", 0.3061, 0.9781, 0.1484], ["Sc", 0.4369, 0.7384, 0.874], ["O", 0.0409, 0.6497, 0.3554], ["O", 0.1174, 0.3733, 0.4541], ["O", 0.4635, 0.7192, 0.3193], ["O", 0.4995, 0.362, 0.8175], ["Sc", 0.8244, 0.4166, 0.0806], ["Sc", 0.2668, 0.5853, 0.0353], ["Sc", 0.4836, 0.3349, 0.0165], ["O", 0.7965, 0.9071, 0.7119], ["Sc", 0.5216, 0.2317, 0.6815], ["O", 0.857, 0.7783, 0.2512], ["O", 0.5494, 0.5171, 0.5769], ["O", 0.7091, 0.2569, 0.7467], ["O", 0.6962, 0.5562, 0.1884], ["Sc", 0.2547, 0.1068, 0.9651], ["O", 0.1404, 0.5484, 0.8937], ["Sc", 0.8852, 0.7666, 0.0759], ["Sc", 0.8893, 0.33, 0.7125], ["O", 0.1701, 0.9439, 0.9338], ["O", 0.6525, 0.4074, 0.3403], ["O", 0.9364, 0.9459, 0.0967], ["O", 0.3231, 0.6701, 0.4692], ["Sc", 0.2544, 0.3387, 0.215], ["B", 0.2656, 0.0176, 0.539], ["O", 0.4298, 0.4984, 0.075], ["Sc", 0.9581, 0.5456, 0.858], ["Sc", 0.1216, 0.8059, 0.4041], ["B", 0.6701, 0.5233, 0.3023], ["O", 0.5711, 0.0671, 0.7168], ["O", 0.5702, 0.9545, 0.1776], ["O", 0.9038, 0.5766, 0.0397], ["Sc", 0.4202, 0.4928, 0.6943], ["Sc", 0.1384, 0.8934, 0.1162], ["O", 0.8951, 0.6986, 0.7975], ["Sc", 0.0614, 0.5255, 0.5458], ["O", 0.0688, 0.73, 0.0943], ["O", 0.5715, 0.8539, 0.545], ["O", 0.262, 0.7633, 0.2823], ["Sc", 0.4699, 0.9287, 0.6743], ["Sc", 0.7193, 0.4585, 0.5234], ["O", 0.9166, 0.2395, 0.1007], ["O", 0.3751, 0.3324, 0.6178], ["B", 0.7435, 0.2068, 0.536], ["O", 0.7841, 0.095, 0.5682], ["O", 0.8305, 0.2943, 0.522], ["O", 0.7164, 0.9683, 0.3435], ["Sc", 0.9879, 0.0918, 0.511], ["B", 0.3458, 0.7131, 0.3565], ["Sc", 0.4408, 0.1002, 0.1548], ["B", 0.1941, 0.8893, 0.8278], ["Sc", 0.2511, 0.2641, 0.5117], ["Sc", 0.9102, 0.0899, 0.9939], ["O", 0.457, 0.0709, 0.9795], ["O", 0.9174, 0.4439, 0.2351], ["O", 0.3173, 0.249, 0.0716], ["Sc", 0.6761, 0.4266, 0.8294], ["Sc", 0.7212, 0.7541, 0.8101], ["O", 0.5329, 0.2577, 0.1708], ["O", 0.6782, 0.6062, 0.3961], ["Sc", 0.2495, 0.7465, 0.6393], ["O", 0.9467, 0.136, 0.8198], ["O", 0.3521, 0.2848, 0.3582], ["O", 0.1918, 0.4989, 0.172], ["O", 0.0083, 0.461, 0.7026], ["B", 0.0363, 0.2155, 0.1321], ["Sc", 0.9048, 0.9591, 0.2834], ["O", 0.3078, 0.7528, 0.027], ["O", 0.3424, 0.5676, 0.859], ["O", 0.4292, 0.7038, 0.6765], ["Sc", 0.7415, 0.9101, 0.5278], ["O", 0.178, 0.093, 0.4939], ["O", 0.5322, 0.0838, 0.3345], ["Sc", 0.8579, 0.6669, 0.3957], ["Sc", 0.9505, 0.8025, 0.6611], ["O", 0.0796, 0.9256, 0.2839], ["O", 0.3132, 0.8651, 0.7899], ["O", 0.5618, 0.8603, 0.8248], ["O", 0.0808, 0.7085, 0.5699], ["O", 0.2524, 0.8944, 0.5275]]}, "structure_after_r2scan": {"lattice_angstrom": [[11.068, 0.362, -0.005], [0.362, 11.088, -0.091], [-0.005, -0.091, 11.195]], "sites_fractional": [["O", 0.9584, 0.9154, 0.485], ["O", 0.2273, 0.5525, 0.6883], ["O", 0.1062, 0.8564, 0.7509], ["Sc", 0.6068, 0.9447, 0.9866], ["O", 0.6054, 0.6127, 0.8655], ["B", 0.6144, 0.9973, 0.289], ["O", 0.8985, 0.4948, 0.4744], ["O", 0.0869, 0.1315, 0.0662], ["O", 0.8182, 0.7443, 0.5363], ["Sc", 0.5155, 0.6839, 0.5077], ["O", 0.7373, 0.0628, 0.9438], ["B", 0.2261, 0.5589, 0.8105], ["O", 0.6509, 0.4129, 0.0116], ["O", 0.5288, 0.7697, 0.0403], ["Sc", 0.5406, 0.2718, 0.3468], ["O", 0.7481, 0.812, 0.9659], ["B", 0.0608, 0.1523, 0.7695], ["Sc", 0.4139, 0.8298, 0.169], ["Sc", 0.5825, 0.5916, 0.0518], ["Sc", 0.9563, 0.335, 0.3657], ["Sc", 0.7475, 0.0768, 0.7666], ["O", 0.1689, 0.1524, 0.8241], ["O", 0.8631, 0.3907, 0.8927], ["Sc", 0.0262, 0.586, 0.1947], ["O", 0.0411, 0.1917, 0.6541], ["O", 0.3523, 0.0686, 0.5828], ["O", 0.7727, 0.4794, 0.6929], ["O", 0.6316, 0.2478, 0.5171], ["O", 0.9273, 0.1368, 0.3492], ["O", 0.0829, 0.2734, 0.2286], ["O", 0.3054, 0.9863, 0.1539], ["Sc", 0.4355, 0.7459, 0.8775], ["O", 0.0459, 0.6369, 0.3655], ["O", 0.1212, 0.365, 0.4529], ["O", 0.4676, 0.7277, 0.3235], ["O", 0.4995, 0.3721, 0.8186], ["Sc", 0.8244, 0.4223, 0.0827], ["Sc", 0.2494, 0.6043, 0.0385], ["Sc", 0.4808, 0.3439, 0.0199], ["O", 0.7898, 0.9029, 0.7096], ["Sc", 0.5305, 0.2433, 0.6799], ["O", 0.8755, 0.7578, 0.2378], ["O", 0.5486, 0.5145, 0.5767], ["O", 0.7123, 0.2588, 0.7427], ["O", 0.6889, 0.5578, 0.1928], ["Sc", 0.2534, 0.1033, 0.9761], ["O", 0.1393, 0.5439, 0.8925], ["Sc", 0.8926, 0.7678, 0.0615], ["Sc", 0.8958, 0.3229, 0.7145], ["O", 0.1604, 0.9447, 0.9397], ["O", 0.6589, 0.4058, 0.3403], ["O", 0.9335, 0.9456, 0.097], ["O", 0.3235, 0.67, 0.4635], ["Sc", 0.2432, 0.3414, 0.2232], ["B", 0.2584, 0.0158, 0.5265], ["O", 0.4261, 0.5114, 0.0719], ["Sc", 0.9586, 0.5372, 0.8548], ["Sc", 0.12, 0.7955, 0.4072], ["B", 0.6692, 0.5222, 0.3053], ["O", 0.5693, 0.0734, 0.714], ["O", 0.5735, 0.9553, 0.1776], ["O", 0.9033, 0.5766, 0.0364], ["Sc", 0.4184, 0.4987, 0.6943], ["Sc", 0.1504, 0.8827, 0.1169], ["O", 0.8981, 0.6948, 0.7927], ["Sc", 0.0653, 0.52, 0.5482], ["O", 0.0827, 0.7189, 0.0821], ["O", 0.5701, 0.8526, 0.5521], ["O", 0.2626, 0.7564, 0.2741], ["Sc", 0.4658, 0.9383, 0.6776], ["Sc", 0.7216, 0.4564, 0.5273], ["O", 0.9065, 0.2437, 0.1074], ["O", 0.3792, 0.3347, 0.6137], ["B", 0.7498, 0.2052, 0.5364], ["O", 0.7886, 0.091, 0.5686], ["O", 0.8382, 0.2875, 0.5254], ["O", 0.7191, 0.9561, 0.3427], ["Sc", 0.9882, 0.089, 0.5047], ["B", 0.3485, 0.7136, 0.3528], ["Sc", 0.4375, 0.1092, 0.162], ["B", 0.1879, 0.8965, 0.8307], ["Sc", 0.263, 0.2524, 0.509], ["Sc", 0.9088, 0.0915, 0.9968], ["O", 0.4518, 0.0673, 0.985], ["O", 0.9113, 0.4575, 0.2417], ["O", 0.3148, 0.2516, 0.0798], ["Sc", 0.6771, 0.4287, 0.8318], ["Sc", 0.7188, 0.7513, 0.8065], ["O", 0.536, 0.2594, 0.1689], ["O", 0.6765, 0.6042, 0.4013], ["Sc", 0.2475, 0.7517, 0.6435], ["O", 0.9477, 0.1294, 0.8228], ["O", 0.3571, 0.2804, 0.3545], ["O", 0.187, 0.5003, 0.1668], ["O", 0.0132, 0.4482, 0.7014], ["B", 0.0283, 0.2172, 0.1369], ["Sc", 0.9071, 0.9566, 0.2807], ["O", 0.3076, 0.7682, 0.0339], ["O", 0.336, 0.5883, 0.8603], ["O", 0.4268, 0.704, 0.676], ["Sc", 0.7371, 0.9093, 0.5272], ["O", 0.1747, 0.0919, 0.4701], ["O", 0.5374, 0.088, 0.3349], ["Sc", 0.8566, 0.6556, 0.3873], ["Sc", 0.9511, 0.8014, 0.661], ["O", 0.0797, 0.9124, 0.2808], ["O", 0.3089, 0.8765, 0.7913], ["O", 0.5571, 0.8637, 0.8242], ["O", 0.0862, 0.705, 0.5741], ["O", 0.2467, 0.8929, 0.5271]]}, "run_times": ["r²SCAN and HSE06 on the channel's crystal in our DFT code (8 atoms): 8 s on 16 vCPUs (Intel Xeon).", "melt and quench of the insulator on the channel with PET-MAD, 10 runs (280 atoms): 692 to 1,556 s each on 16 vCPUs (AMD EPYC, Intel Xeon).", "r²SCAN relaxation of the stack in our DFT code, 10 runs (376 atoms): 175 to 470 s each on 16 vCPUs (Intel Xeon).", "melt, quench and vibrations of the glass with PET-MAD, on its energy's gradient, 6 runs (110 atoms): 3,380 to 3,686 s each on 4 vCPUs (AMD EPYC).", "r²SCAN relaxation of the glass in our DFT code, 6 runs (110 atoms): 105 to 406 s each on 16 vCPUs (AMD EPYC, Intel Xeon).", "levels of the glass in our DFT code, once with HSE06 and twice with dielectric-dependent PBE0, 6 runs (110 atoms): 232 to 527 s each on 16 vCPUs (AMD EPYC, Intel Xeon)."]}